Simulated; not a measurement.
{"formula": "Mg8Pt2Ag", "space_group": "Imm2", "property": "optical response and colour of a metal", "method": {"name": "r²SCAN", "program": "dft", "known_error": "In our tests on 21 metals, its reflectance near 633 nm missed the measured one by 4 percentage points in the median, but by 19 to 28 in copper, TiN and AuAl₂, and in an earlier test by 38 in VN."}, "notes": ["The spectrum is that of independent particles, without local fields or spin–orbit coupling. The free electrons' damping isn't calculated, but taken as 0.1 eV. The transitions between bands are smeared by 0.1 eV, and their lifetimes, which would smooth peaks and dips, are left out.", "A reflectance is a flat surface's at normal incidence, and the colour is that of its mirror reflection in daylight. They and ε are means over polarisations. The film is free-standing and has that mean ε, and the sunlight is AM1.5G. The sphere is far smaller than the wavelength, and a value for a range is a mean over photon energy. The dip is the lowest clear local minimum from 390 to 750 nm, and its place is only rough.", "The lowest plasmon is taken as the first energy at which ε₁ rises through zero with an ε₂ under 2, or under 5 if that zero is sharp. The strongest peak of energy loss can lie far higher. Over 8 eV ε₁ often grazes zero, so the plasmon can be many eV wide, and another zero could have counted. Its energy hasn't been tested against measurement."], "structure": {"cell": {"a": 4.584, "b": 14.203, "c": 6.428}, "sites": [["Mg", "2a", 0, 0, 0], ["Mg", "2b", 0, 0.5, 0.2091], ["Mg", "4d", 0, 0.1667, 0.6597], ["Mg", "4d", 0, 0.2058, 0.1204], ["Mg", "4d", 0, 0.3914, 0.8119], ["Pt", "4d", 0, 0.3385, 0.4157], ["Ag", "2a", 0, 0, 0.4291]], "relaxed_in": "r²SCAN", "starting_structure": "a calculated one from the Alexandria database"}, "values": {"unscreened_plasma_energy_of_free_electrons_eV": 5.79, "least_unscreened_plasma_energy_over_polarisations_eV": 5.28, "polarisation_of_plasmon_and_onset": "along a", "lowest_plasmon_eV": 11.51, "interband_onset_eV": null, "reflectance_percent": {"450 nm": 72, "550 nm": 75, "633 nm": 71, "650 nm": 71}, "permittivity_at_633_nm": {"ε1": -15, "ε2": 17}, "dip_in_reflectance": {"wavelength_nm": 660, "reflectance_percent": 71}, "interband_ε2": {"0.5 eV": 106, "0.75 eV": 50, "1 eV": 40, "1.25 eV": 22, "1.5 eV": 14, "2 eV": 16, "3 eV": 5.5, "5 eV": 2.4}, "plasmonic_quality_−ε1/ε2_at_633_nm": 0.88, "colour_CIELAB": {"L*": 89, "a*": -3, "b*": 1, "C*": 3}, "sunlight_absorbed_by_an_opaque_piece_percent": 22, "daylight_through_a_10_nm_film_percent": 26, "width_of_hyperbolic_range_eV": 0.0, "absorption_of_a_small_sphere_in_water_um2_per_um3": {"400 to 700 nm": 20, "700 to 1350 nm": 3.1}, "mean_interband_ε2_from_800_to_2500_nm": 40}, "ground_state": {"method": "r²SCAN", "program": "dft", "energy_above_hull_meV_per_atom": 53, "magnetic_order": "none"}, "notes_on_the_results": {"notes": ["The free electrons' plasma energy is 5.79 eV (6.3 along a, 5.3 along b and 5.8 along c). The plasmon is given for light polarised along a, where the crystal conducts best. With the transitions between bands, the lowest plasmon lies at 11.51 eV, where that polarisation's ε₁ rises through zero and ε₂, with the free electrons' part, is 0.90.", "For light polarised along a, the ε₂ of the transitions between bands is already over 1 at 0.3 eV, the lowest energy that is looked at, so no onset is given. A clear window, in which it stays under 1 just above the plasmon, is looked for only where the plasmon lies under 5 eV.", "Between 0.5 and 5 eV, a small sphere of it in water absorbs with its most prominent peak at 4.88 eV, where its cross-section for each volume is 199 μm² per μm³ and ε is −3.2 + 2.5i for the polarisation that absorbs most. The sphere's plasmon needs ε₁ near −3.5 and a small ε₂."]}, "run_times": {"this_property": ["r²SCAN single point with independent-particle optics (11 atoms, 320 k-points, 160-point k-mesh for the optics, 141 bands, k·p interpolation between the k-points): 3.7 min on 4 vCPUs (Intel Xeon)."]}}